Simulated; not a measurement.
{"formula": "Pd4Pt2Ag", "space_group": "R-3m", "property": "relaxed structure and formation energy", "method": {"name": "r²SCAN", "program": "dft", "known_error": "On alloys and other crystals with few anions or none in our tests, it missed measured formation enthalpies by 0.05 eV per atom and volumes by 1.5% on average. Its competing phases and elements may have used any of our builds. Put on one zero, their energies agreed within 0.13 meV per atom in nine of ten, but about one magnetic run in fifty ended in another state."}, "notes": ["A learned potential took the relaxation's first steps, and DFT finished it. No distortion of lower symmetry was looked for, except any that an order of spins or orbitals brings, so the crystal may be unstable against one.", "The values with spin–orbit coupling rest on a further run, with no atom moved and the spins started along c. All the others leave it out.", "The hull is built from a list of measured and predicted phases of these elements, in the same method. Most of those were relaxed by a learned potential and then loosely by DFT, which in a few left the potential's cell as it was.", "In our tests the cohesive energies of 22 transition metals missed by 0.4 eV per atom on average, and a compound carries its elements' errors in proportion.", "The states at the Fermi level are averaged over about 0.1 eV.", "A label such as Pd1 counts that element's sites, in the structure's order.", "The formation energy is relative to fcc Pd (ferromagnetic in r²SCAN, unlike the real metal; the moments lower that metal by about 10 meV per Pd atom), fcc Pt and fcc Ag.", "Our list of phases has no other structure of this formula, so none was compared."], "caution": "Some of these results are doubtful; see the notes after them.", "structure": {"cell": {"a": 2.774, "c": 48.192}, "sites": [["Pd", "6c", 0, 0, 0.1435], ["Pd", "6c", 0, 0, 0.2847], ["Pt", "6c", 0, 0, 0.4295], ["Ag", "3a", 0, 0, 0]], "relaxed_in": "r²SCAN", "before_relaxation": {"source": "a calculated one from the Alexandria database", "space_group": "R-3m", "cell": {"a": 2.796, "c": 48.762}, "sites": [["Pd", "6c", 0, 0, 0.1434], ["Pd", "6c", 0, 0, 0.2846], ["Pt", "6c", 0, 0, 0.4295], ["Ag", "3a", 0, 0, 0]]}}, "values": {"formation_energy_eV_per_atom": -0.03, "energy_above_hull_meV_per_atom": 22, "cohesive_energy_eV_per_atom": 4.41, "band_gap_eV": 0.0, "states_at_fermi_level_per_eV_per_atom": 1.32, "unenhanced_sommerfeld_coefficient_mJ_per_K2_per_mol_of_atoms": 3.1, "density_g_per_cm3": 14.33, "volume_Å3_per_atom": 15.29, "magnetic_order": "ferromagnetic", "kind_of_order_is_decided_in_this_method": false, "net_moment_μB_per_formula_unit": 1.74, "formation_energy_with_spin_orbit_eV_per_atom": -0.033, "band_gap_with_spin_orbit_eV": 0.0, "states_at_fermi_level_with_spin_orbit_per_eV_per_atom": 1.51, "dimensions_of_bonding": 3, "is_polar": false, "nearest_neighbours_Å": {"Pd–Pd": 2.75, "Ag–Ag": 2.77, "Pt–Pt": 2.77}, "neighbours": {"Pd1": "9 Pd (3 at 2.75 and 6 at 2.77 Å) and 3 Pt at 2.79 Å [cuboctahedron]", "Pd2": "6 Pd at 2.77 Å, 3 Pt at 2.80 Å and 3 Ag at 2.84 Å [cuboctahedron]", "Pt": "6 Pt at 2.77 Å and 6 Pd (3 at 2.79 and 3 at 2.80 Å) [cuboctahedron]", "Ag": "6 Ag at 2.77 Å and 6 Pd at 2.84 Å [cuboctahedron]"}, "lowest_mixture_of_other_formulas": [{"formula": "Pd2PtAg", "space_group": "Cmmm", "share_of_atoms": 0.524, "formation_energy_eV_per_atom": -0.066, "structure_is_from": "OQMD"}, {"formula": "Pd5Pt3", "space_group": "R-3m", "share_of_atoms": 0.381, "formation_energy_eV_per_atom": -0.035, "structure_is_from": "Alexandria"}, {"formula": "Pd6PtAg", "space_group": "Fm-3m", "share_of_atoms": 0.095, "formation_energy_eV_per_atom": -0.036, "structure_is_by_analogy": true}], "energy_above_that_mixture_meV_per_atom": 22}, "notes_on_the_results": {"notes": ["The magnetic order is undecided, since the lowest states are too close to rank with confidence. DFT often gives a metal weak moments that the real one lacks, so this one's may not be real.", "Spin–orbit coupling's change in the states at the Fermi level is so large that it may come from a sharp peak in the density of states, and is then unreliable.", "Spin–orbit coupling takes its largest spin moment from 0.46 to 0.21 μB."]}, "run_times": {"relaxation_and_ground_state": ["The learned potential PET-MAD, first guess at the structure, which DFT may not use (7 atoms): 10 s on 4 vCPUs (Intel Xeon).", "r²SCAN single point, 28 runs: from 8 s (7 atoms, 361 k-points, light settings) to 33 s (7 atoms, 361 k-points, spin-polarised, light settings) on 4 vCPUs (AMD EPYC), summing to 9.2 min.", "r²SCAN single point, 2 runs (spin-polarised): 13 s (7 atoms, 1,058 k-points) and 30 s (14 atoms, 529 k-points) on 16 vCPUs (AMD EPYC).", "r²SCAN relaxation, 4 runs (spin-polarised): from 12 s (7 atoms, 338 k-points, 5 steps) to 49 s (14 atoms, 529 k-points, 4 steps) on 16 vCPUs (AMD EPYC), summing to 1.7 min.", "r²SCAN single point, 6 runs (spin-polarised, light settings): from 1.9 min to 4.7 min (both of those: 7 atoms, 361 k-points) on 4 vCPUs (AMD EPYC), summing to 17 min.", "r²SCAN single point, 15 runs (14 atoms, spin-polarised, light settings): from 30 s (196 k-points) to 50 s (200 k-points) on 16 vCPUs (AMD EPYC), summing to 9.5 min.", "r²SCAN single point with band energies (7 atoms, 1,058 k-points, bands at 266 k-points, spin-polarised): 26 s on 16 vCPUs (AMD EPYC).", "r²SCAN single point with density of states (7 atoms, 256 k-points, 2,048-point k-mesh for the density of states, spin-polarised): 12 s on 16 vCPUs (AMD EPYC).", "r²SCAN+SOC single point with density of states (7 atoms, 256 k-points, 2,048-point k-mesh for the density of states): 44 s on 16 vCPUs (AMD EPYC).", "Together these used 5.3 vCPU-hours."]}}